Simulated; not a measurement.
{"formula": "Mg2Te2O7", "space_group": "Cm", "property": "electric field gradients and quadrupole couplings", "method": {"name": "r²SCAN", "program": "dft", "known_error": "In our tests on 74 crystals, 83 quadrupole couplings of various elements lay typically 10% from the measured ones, and within 25% four times in five, though small ones can be far off."}, "notes": ["The gradients are for atoms at rest. Vzz is the tensor's principal value of largest size. A coupling is the size of eQVzz/h, for the isotope's tabulated quadrupole moment Q (Stone, IAEA, INDC(NDS)-0833, 2021). A site's number counts its element's sites in the structure's order.", "Spin–orbit coupling is left out, which can move the gradients at and beside Te. In our tests it moved some heavy elements' by next to nothing, and Bi's in Bi₂Se₃ by over half.", "The remaining notes are on the crystal's structure and ground state.", "The gap in r²SCAN is typically 20 to 30% too narrow, by our tests."], "caution": "Some of these results are doubtful; see the notes after them.", "structure": {"cell": {"a": 6.773, "b": 8.132, "c": 5.298, "beta": 96.07}, "sites": [["Mg", "4b", 0, 0.1984, 0], ["Te", "2a", 0.2654, 0, 0.567], ["Te", "2a", 0.7218, 0, 0.371], ["O", "2a", 0.0524, 0, 0.3054], ["O", "2a", 0.0801, 0, 0.8094], ["O", "2a", 0.4293, 0, 0.2801], ["O", "4b", 0.2349, 0.3285, 0.1356], ["O", "4b", 0.386, 0.1922, 0.6793]], "relaxed_in": "r²SCAN", "starting_structure": "a calculated one from the Alexandria database"}, "values": {"sites": {"Mg": {"Vzz_1e21_V_per_m2": -1.0, "asymmetry": 0.31, "Vzz_axis": "at 19° to its shortest bond (to O)", "isotope": "25Mg", "quadrupole_coupling_size_MHz": 4.82, "highest_NQR_line_MHz": 1.42}, "Te1": {"Vzz_1e21_V_per_m2": 5.7, "asymmetry": 0.78}, "Te2": {"Vzz_1e21_V_per_m2": -52.2, "asymmetry": 0.33}, "O1": {"Vzz_1e21_V_per_m2": 12.7, "asymmetry": 0.06, "isotope": "17O", "quadrupole_coupling_size_MHz": 7.88, "highest_NQR_line_MHz": 2.36}, "O2": {"Vzz_1e21_V_per_m2": 12.2, "asymmetry": 0.33, "isotope": "17O", "quadrupole_coupling_size_MHz": 7.53, "highest_NQR_line_MHz": 2.21}, "O3": {"Vzz_1e21_V_per_m2": 10.5, "asymmetry": 0.9, "isotope": "17O", "quadrupole_coupling_size_MHz": 6.51, "highest_NQR_line_MHz": 1.75}, "O4": {"Vzz_1e21_V_per_m2": 11.0, "asymmetry": 0.29, "isotope": "17O", "quadrupole_coupling_size_MHz": 6.81, "highest_NQR_line_MHz": 2.01}, "O5": {"Vzz_1e21_V_per_m2": 14.0, "asymmetry": 0.34, "isotope": "17O", "quadrupole_coupling_size_MHz": 8.64, "highest_NQR_line_MHz": 2.54}}}, "ground_state": {"method": "r²SCAN", "program": "dft", "energy_above_hull_meV_per_atom": 59, "magnetic_order": "none"}, "notes_on_the_results": {"notes": ["Where the asymmetry is near 1, Vzz's sign and axis say little."]}, "run_times": {"this_property": ["r²SCAN single point with electric field gradients (11 atoms, 288 k-points): 28 s on 4 vCPUs (AMD EPYC)."]}}